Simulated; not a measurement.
{"material": "amorphous SiO₂/largely crystalline HfO₂ with an oxide layer of 50% Al and 50% Sn", "family": "dipole layers between amorphous silica and largely crystalline hafnia", "design": {"dopant": "Al", "codopant": "Sn", "share": 50}, "added_cations_1e14_per_cm2": {"Al": 3.63, "Sn": 3.63}, "method": "Learned potentials made this structure. NEP89 quenched the two films, and PET-MAD relaxed them, and then, with every mass set to 25 u, melted the middle of the stack at 5000 K, held it at 3200 K for 4.5 ps, cooled it to 1400 K in 9 ps and then to 100 K, and relaxed it. r²SCAN at 500 eV (PAW, Γ point, dipole correction) then relaxed it for up to 12 steps, towards 0.12 eV/Å. Atoms tagged 0 stayed where the potentials put them, and those tagged 2 moved as one body. The undoped stacks' and crystalline oxides' values were calculated beforehand in the DFT code, with the same PAW files. A threshold shift is the vacuum step of a blank, which is the same stack with a layer of HfO₂, less this stack's.", "check_against_measurements": "This method missed its check: for six elements, differences between mean shifts were 0.32 V off, where 0.25 was allowed and predicting no change gives 0.44. That supports a large change's direction, and not its size. The other quantities are unchecked. Measured with Al alone, in other stacks: +40 mV for each 10¹⁴/cm² (Suarez-Segovia et al., IEEE Electron Device Letters), and +0.12 V for 0.56 nm of its oxide (Zheng et al., IEEE Transactions on Electron Devices, 2022). No measured shift was compared for Sn.", "limits": "There is no silicon channel, gate metal or fixed charge, and the layer was put at the interface by hand. The potentials have no explicit long-range electrostatics. PET-MAD's energies favour large dipoles more than r²SCAN's do, so it probably exaggerates differences between layers. The slab's free faces can set its gap. The melt's height is fixed by an assumed volume for each oxide, which the added thickness mostly repeats.", "note": "This is one small glass. Its step scatters from glass to glass by 0.6 to 1.2 V, depending on the layer, so only the mean of many is a prediction. A state's shares are as the DFT code divides it among the atoms, and another division would give other shares.", "zero_of_the_shifts": "The blank only adds HfO₂ to HfO₂, which should shift nothing, yet its vacuum step lies 0.26 ± 0.05 V from that of the stack with no layer, for an unknown cause. So the zero of these shifts is unsure by about that much, and those from the blank were mostly more negative than the measured ones.", "threshold_shift_of_all_cells_V": {"mean": 0.034, "standard_error": 0.079, "cells": 118, "mean_from_the_stack_with_no_layer": 0.298}, "r2SCAN": {"vacuum_step_hafnia_less_silica_eV": -1.794, "slab_gap_eV": 2.742, "highest_filled_state_shares": {"O": 0.95, "Si": 0.01, "Hf": 0.01, "Al": 0.02, "Sn": 0.01}, "lowest_empty_state_shares": {"O": 0.59, "Si": 0.01, "Hf": 0.06, "Al": 0.02, "Sn": 0.32}, "threshold_shift_V": 0.269, "largest_force_left_eV_per_angstrom": 0.073, "dopants": {"Al": {"effective_coordination_number": 4.03, "oxygen_bond_angstrom": 1.801, "share_of_its_oxygens_on_Si": 0.15, "share_of_its_oxygens_on_Hf": 0.62}, "Sn": {"effective_coordination_number": 4.64, "oxygen_bond_angstrom": 2.012, "share_of_its_oxygens_on_Si": 0.29, "share_of_its_oxygens_on_Hf": 0.53}}, "Si_O_Si_bridges": 44, "oxygens_on_one_Si": 8, "O_O_bonds": 0}, "structure_from_the_learned_potentials": {"cell_angstrom": [10.5, 10.5, 29.0], "elements": "O Si Si O O O Si O O O O Si O Si Si O Si Si O O O Si Si O O O O O O O O O Si O O O Si Si O O O Si O O O O Si O Si O Si O O O O Si O O Si Si O O Si Si O O Si O Si O O O Hf O O Hf O O Hf O O O Hf Hf Hf O O Hf O O Hf O O Hf O O O Hf O O O O O O Hf Hf O O O O O O O O O O O Hf Hf O O O O O O Hf Hf O O Hf O O Hf Hf Hf O O O O Hf O Hf Hf Hf O O O O O Al Al O Sn O O Sn Sn Al Al O O Sn O O O O", "tags": "1101111001111010111110111011011110010100000000110000011001111100100100001221221122211221221112221111111221112112122212211121221222112222211112211111111111111111111111", "positions_angstrom": [[1.365, 2.278, 9.496], [1.671, 7.904, 9.452], [0.545, 3.571, 8.9], [0.76, 2.347, 12.079], [0.726, 4.645, 10.136], [9.191, 3.666, 10.922], [4.717, 2.586, 11.686], [4.433, 6.752, 5.313], [5.133, 9.379, 5.809], [8.906, 9.26, 10.739], [4.833, 5.468, 9.524], [1.02, 5.812, 11.241], [5.447, 7.624, 14.112], [8.955, 9.348, 6.95], [5.398, 8.223, 12.644], [5.259, 4.156, 5.369], [9.136, 6.168, 13.173], [8.387, 9.048, 12.286], [9.031, 5.81, 14.727], [5.282, 1.947, 10.278], [10.497, 5.627, 12.494], [8.358, 6.497, 8.203], [3.539, 9.823, 11.139], [5.398, 3.974, 12.076], [3.175, 3.044, 11.366], [4.256, 7.725, 7.751], [8.722, 6.177, 9.782], [2.478, 5.745, 11.916], [6.817, 6.023, 8.127], [4.757, 1.551, 12.948], [9.055, 7.753, 12.93], [6.766, 8.972, 12.224], [5.731, 0.577, 9.523], [9.848, 2.943, 7.926], [9.446, 10.3, 8.164], [4.134, 9.338, 12.605], [4.066, 5.213, 5.747], [1.946, 2.073, 11.008], [5.896, 3.523, 7.78], [5.955, 1.586, 5.854], [10.474, 4.151, 5.636], [6.244, 3.152, 6.234], [1.408, 8.662, 7.987], [2.59, 8.597, 5.746], [10.284, 9.016, 6.024], [8.441, 7.936, 7.524], [8.225, 4.95, 10.784], [9.559, 1.187, 10.61], [6.064, 0.06, 6.468], [7.864, 3.404, 6.047], [1.165, 8.214, 6.454], [2.559, 4.74, 5.3], [1.379, 4.453, 7.803], [7.319, 0.474, 9.602], [2.574, 0.6, 11.268], [1.242, 4.994, 6.251], [0.971, 6.608, 6.282], [2.44, 6.525, 9.148], [9.675, 2.371, 11.721], [8.856, 0.041, 9.723], [4.897, 9.942, 10.29], [7.029, 4.197, 10.025], [9.262, 3.897, 6.711], [3.867, 6.323, 8.54], [2.633, 8.794, 10.349], [5.434, 0.229, 7.967], [4.122, 8.143, 6.152], [0.613, 7.266, 10.512], [6.134, 4.733, 8.841], [9.126, 5.378, 7.353], [7.634, 10.082, 6.31], [3.843, 5.244, 7.346], [3.672, 2.409, 17.966], [5.502, 7.692, 21.884], [5.5, 10.416, 21.69], [8.803, 10.431, 19.532], [9.001, 7.692, 21.882], [7.253, 5.206, 23.645], [0.415, 7.587, 18.085], [3.89, 1.767, 16.072], [9.004, 10.415, 21.691], [0.25, 2.765, 23.695], [9.001, 3.913, 23.272], [9.061, 5.062, 19.498], [4.243, 0.566, 14.594], [3.75, 5.207, 23.645], [8.999, 2.442, 21.882], [3.794, 7.553, 18.385], [3.75, 8.015, 23.697], [7.251, 2.764, 23.7], [0.213, 2.421, 18.372], [0.301, 1.079, 20.002], [0.09, 9.131, 19.324], [9.002, 9.162, 23.274], [0.252, 8.014, 23.697], [0.252, 10.457, 23.648], [9.0, 6.538, 17.821], [2.023, 4.89, 19.566], [1.952, 3.496, 17.965], [1.75, 0.919, 17.844], [7.16, 3.881, 19.25], [7.549, 6.358, 20.052], [2.582, 10.078, 14.85], [0.25, 5.207, 23.645], [2.002, 3.912, 23.272], [7.232, 7.751, 18.464], [3.652, 6.264, 20.043], [5.88, 1.299, 17.927], [7.251, 10.455, 23.647], [5.61, 6.548, 18.582], [0.007, 1.149, 15.802], [9.003, 5.166, 21.688], [3.742, 3.707, 19.803], [2.002, 10.415, 21.69], [5.502, 5.166, 21.689], [5.502, 2.441, 21.885], [7.17, 1.044, 20.148], [5.502, 3.913, 23.272], [7.251, 6.577, 22.172], [4.42, 6.909, 16.462], [8.876, 2.42, 13.13], [0.2, 6.329, 19.924], [2.002, 2.441, 21.882], [6.929, 4.669, 16.381], [3.751, 2.765, 23.698], [3.751, 1.326, 22.173], [5.389, 4.852, 19.595], [7.252, 8.014, 23.699], [2.0, 5.166, 21.689], [2.001, 9.162, 23.273], [0.224, 3.786, 19.851], [3.768, 9.043, 19.844], [0.25, 6.576, 22.171], [5.502, 9.163, 23.274], [0.25, 1.326, 22.172], [2.001, 7.693, 21.881], [3.751, 10.456, 23.648], [3.715, 1.067, 19.702], [5.504, 9.049, 17.893], [2.021, 10.181, 19.538], [8.006, 9.67, 17.702], [7.25, 1.327, 22.174], [3.751, 6.577, 22.171], [5.53, 10.336, 19.604], [7.205, 9.052, 19.986], [0.082, 8.548, 16.378], [4.407, 4.865, 14.582], [2.225, 8.904, 17.834], [7.112, 7.411, 16.344], [6.677, 0.045, 16.856], [5.582, 8.071, 15.76], [9.314, 3.899, 17.682], [8.974, 1.152, 14.592], [7.922, 5.536, 12.255], [5.013, 6.973, 11.723], [1.262, 10.114, 16.266], [4.251, 5.433, 12.718], [8.158, 5.986, 16.184], [5.069, 5.178, 16.144], [7.484, 1.459, 15.896], [2.047, 6.353, 18.097], [7.477, 2.894, 17.506], [8.884, 1.526, 18.274], [4.752, 4.11, 17.564], [5.693, 9.898, 15.491], [8.795, 10.208, 13.333]]}, "structure_after_r2SCAN": {"cell_angstrom": [10.5, 10.5, 29.0], "elements": "O Si Si O O O Si O O O O Si O Si Si O Si Si O O O Si Si O O O O O O O O O Si O O O Si Si O O O Si O O O O Si O Si O Si O O O O Si O O Si Si O O Si Si O O Si O Si O O O Hf O O Hf O O Hf O O O Hf Hf Hf O O Hf O O Hf O O Hf O O O Hf O O O O O O Hf Hf O O O O O O O O O O O Hf Hf O O O O O O Hf Hf O O Hf O O Hf Hf Hf O O O O Hf O Hf Hf Hf O O O O O Al Al O Sn O O Sn Sn Al Al O O Sn O O O O", "tags": "1101111001111010111110111011011110010100000000110000011001111100100100001221221122211221221112221111111221112112122212211121221222112222211112211111111111111111111111", "positions_angstrom": [[1.35, 2.278, 9.505], [1.644, 7.942, 9.441], [0.545, 3.571, 8.9], [0.713, 2.413, 12.09], [0.779, 4.662, 10.121], [9.244, 3.656, 10.771], [4.696, 2.722, 11.578], [4.433, 6.752, 5.313], [5.133, 9.379, 5.809], [8.851, 9.238, 10.671], [4.815, 5.427, 9.515], [0.974, 5.875, 11.18], [5.296, 7.437, 13.77], [8.955, 9.348, 6.95], [5.332, 8.287, 12.406], [5.259, 4.156, 5.369], [9.06, 6.147, 13.084], [8.341, 9.054, 12.213], [8.924, 5.759, 14.623], [5.226, 2.037, 10.179], [10.435, 5.654, 12.414], [8.358, 6.497, 8.203], [3.453, 9.925, 11.089], [5.398, 4.109, 11.932], [3.138, 3.176, 11.311], [4.256, 7.725, 7.751], [8.726, 6.181, 9.774], [2.405, 5.944, 11.893], [6.817, 6.023, 8.127], [4.754, 1.668, 12.813], [8.919, 7.729, 12.867], [6.713, 9.077, 12.186], [5.708, 0.641, 9.501], [9.848, 2.943, 7.926], [9.446, 10.3, 8.164], [4.068, 9.403, 12.541], [4.066, 5.213, 5.747], [1.915, 2.172, 11.027], [5.896, 3.523, 7.78], [5.955, 1.586, 5.854], [10.474, 4.151, 5.636], [6.244, 3.152, 6.234], [1.408, 8.662, 7.987], [2.59, 8.597, 5.746], [10.284, 9.016, 6.024], [8.441, 7.936, 7.524], [8.24, 4.921, 10.716], [9.588, 1.152, 10.583], [6.064, 0.06, 6.468], [7.864, 3.404, 6.047], [1.165, 8.214, 6.454], [2.559, 4.74, 5.3], [1.379, 4.453, 7.803], [7.297, 0.526, 9.636], [2.558, 0.721, 11.372], [1.242, 4.994, 6.251], [0.971, 6.608, 6.282], [2.478, 6.588, 9.203], [9.651, 2.379, 11.639], [8.83, 0.045, 9.695], [4.824, 10.033, 10.269], [7.052, 4.155, 9.976], [9.262, 3.897, 6.711], [3.867, 6.323, 8.54], [2.474, 8.955, 10.338], [5.434, 0.229, 7.967], [4.122, 8.143, 6.152], [0.539, 7.302, 10.432], [6.134, 4.733, 8.841], [9.126, 5.378, 7.353], [7.634, 10.082, 6.31], [3.843, 5.244, 7.346], [3.248, 2.432, 17.605], [5.108, 7.739, 21.472], [5.107, 10.462, 21.278], [8.43, 10.482, 19.135], [8.608, 7.738, 21.47], [6.86, 5.253, 23.233], [0.024, 7.644, 17.662], [3.587, 1.734, 15.758], [8.61, 10.462, 21.279], [-0.143, 2.812, 23.283], [8.608, 3.96, 22.86], [8.678, 5.087, 19.111], [3.944, 0.578, 14.244], [3.357, 5.253, 23.233], [8.606, 2.488, 21.47], [3.406, 7.586, 17.975], [3.357, 8.061, 23.285], [6.857, 2.811, 23.288], [-0.168, 2.445, 17.894], [-0.077, 1.122, 19.562], [-0.27, 9.159, 18.934], [8.609, 9.209, 22.862], [-0.142, 8.061, 23.285], [-0.142, 10.504, 23.236], [8.658, 6.576, 17.498], [1.6, 4.94, 19.148], [1.56, 3.559, 17.542], [1.454, 0.979, 17.482], [6.755, 3.929, 18.886], [7.183, 6.408, 19.661], [2.188, 10.197, 14.421], [-0.143, 5.254, 23.233], [1.608, 3.959, 22.86], [6.861, 7.773, 18.108], [3.244, 6.297, 19.625], [5.51, 1.318, 17.558], [6.858, 10.502, 23.235], [5.22, 6.599, 18.233], [-0.318, 1.29, 15.671], [8.609, 5.213, 21.276], [3.311, 3.74, 19.434], [1.608, 10.462, 21.278], [5.108, 5.213, 21.277], [5.108, 2.488, 21.473], [6.786, 1.089, 19.744], [5.108, 3.96, 22.86], [6.857, 6.624, 21.76], [4.078, 6.931, 16.08], [8.713, 2.468, 12.956], [-0.164, 6.363, 19.532], [1.608, 2.487, 21.47], [6.541, 4.651, 16.04], [3.358, 2.812, 23.286], [3.357, 1.373, 21.761], [4.957, 4.876, 19.206], [6.858, 8.061, 23.287], [1.607, 5.213, 21.277], [1.608, 9.209, 22.861], [-0.183, 3.816, 19.395], [3.389, 9.072, 19.433], [-0.143, 6.623, 21.759], [5.109, 9.209, 22.862], [-0.144, 1.373, 21.76], [1.607, 7.739, 21.469], [3.358, 10.503, 23.236], [3.342, 1.106, 19.346], [5.164, 9.094, 17.497], [1.649, 10.218, 19.151], [7.651, 9.702, 17.325], [6.857, 1.373, 21.762], [3.357, 6.624, 21.759], [5.153, 10.375, 19.215], [6.824, 9.099, 19.606], [-0.303, 8.682, 15.998], [4.092, 4.857, 14.265], [1.87, 8.968, 17.412], [6.795, 7.347, 16.02], [6.277, 0.023, 16.501], [5.298, 8.024, 15.398], [8.866, 3.961, 17.235], [8.683, 1.208, 14.411], [7.876, 5.463, 12.184], [4.915, 7.152, 11.363], [0.952, 10.184, 15.891], [4.23, 5.594, 12.471], [7.853, 5.889, 15.937], [4.73, 5.179, 15.811], [7.087, 1.464, 15.559], [1.651, 6.417, 17.675], [7.041, 2.897, 17.168], [8.476, 1.6, 17.918], [4.351, 4.146, 17.221], [5.354, 9.839, 15.104], [8.848, 10.207, 13.228]]}, "run_times": ["melt and quench of 2 cells with the learned potential PET-MAD, 64 runs (166 atoms): 2,218 to 4,771 s each on 4 vCPUs (AMD EPYC, Intel Xeon).", "r²SCAN relaxation, 128 runs (166 atoms): 93 to 1,556 s each on 16 vCPUs (AMD EPYC, Intel Xeon).", "HSE06 single point, 4 runs (166 atoms): 420 to 564 s each on 16 vCPUs (AMD EPYC)."]}